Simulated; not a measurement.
{"formula": "YSc3O6", "space_group": "P2_1/m", "property": "point defect", "of": {"defect": "Mg on Sc's site", "site": ["Sc", "2e", 0.4519, 0.25, 0.3308]}, "method": {"name": "HSE06 supercell at one k-point, with the atoms held where r²SCAN left them after a search in PBEsol, and corrected for its size", "program": "VASP 6.6.1, with our DFT code for the band gap and the permittivities, and pydefect 0.10.1 for the correction", "known_error": "Only two deep acceptors' levels were checked, which were 0.06 and 0.13 eV deeper than measured; it binds localised holes less deeply than our study in r²SCAN, by up to 2 eV in the widest gaps."}, "notes": ["Charges from +1 to −1 were calculated, in a supercell of 80 atoms whose images lie 10.2 Å apart. There, at one mean-value k-point, away from Γ, VASP relaxed nine defect structures with PBEsol, and then, with r²SCAN, the best at each charge that the defect held. A relaxation stops, often at its first step in the second functional, once it is predicted to gain under 4 meV more in the first or 8 meV in the second, and that gain is counted. One that runs out of steps may have up to 50 meV left. The size correction (after Kumagai and Oba) uses a static permittivity of 18 to 22 by axis. Of three sites it is on the one that is lowest at a charge of −1, by 0.09 and 0.46 eV in PBEsol. Its other charges were started only there, and on another site its levels may differ.", "This Mg has no valence electron left to give once the defect's charge is −1, so at +1 the further holes are on the host's atoms, some of which may have formed a new bond. Only the nearest neighbours are listed, so longer bonds may be left out.", "The remaining notes are on the crystal's structure and ground state.", "The gap in r²SCAN is typically 20 to 30% too narrow, by our tests."], "caution": "Some of these results are doubtful; see the notes after them.", "structure": {"cell": {"a": 8.65, "b": 3.183, "c": 8.791, "beta": 108.04}, "sites": [["Y", "2e", 0.0567, 0.25, 0.1948], ["Sc", "2e", 0.1676, 0.25, 0.5907], ["Sc", "2e", 0.4519, 0.25, 0.3308], ["Sc", "2e", 0.677, 0.25, 0.0091], ["O", "2e", 0.1179, 0.25, 0.9559], ["O", "2e", 0.3975, 0.25, 0.5584], ["O", "2e", 0.465, 0.25, 0.102], ["O", "2e", 0.7219, 0.25, 0.7703], ["O", "2e", 0.7949, 0.25, 0.2573], ["O", "2e", 0.9243, 0.25, 0.5924]], "relaxed_in": "r²SCAN", "starting_structure": "a calculated one from the Alexandria database"}, "values": {"host_band_gap_eV": 4.27, "stable_charges": [1, -1], "transition_levels": [{"charges": "+1/-1", "above_valence_band_eV": 0.6, "below_conduction_band_eV": 3.67}]}, "ground_state": {"method": "r²SCAN", "program": "our DFT code", "energy_above_hull_meV_per_atom": 42, "magnetic_order": "none"}, "notes_on_the_results": {"notes": ["VASP then ran HSE06 on three of the defect's structures and on the perfect cell, with the atoms held. Those are the states that were stable in r²SCAN or might become so, and the hybrid hasn't tested any other charge. The valence-band top is the perfect cell's highest level, moved by r²SCAN's step from its k-point to the true top, and the gap of 4.3 eV is HSE06's by our DFT code.", "As the Fermi level rises through the gap, the defect's charge goes from +1 to −1. (+1/−1) lies 0.60 eV above the valence-band top and 3.67 eV below the conduction-band bottom. It takes more than one electron at once (negative U), and there the charge 0 lies 0.16 eV higher.", "Counting from the valence-band top, the study from r²SCAN's energies, in the same gap, has (+1/0) unsettled at 0.32 eV; (0/−1) at 0.63 eV. That study's energy at a charge of 0 isn't plain r²SCAN's, whose self-interaction tends to spread a carrier. The trapped hole's energy is taken from its orbital, as calculated in the same structure without that carrier.", "At a charge of −1, it has 6 O at 2.05 to 2.23 Å, where Sc had 6 O at 2.05 to 2.19 Å. At a charge of +1, it has 5 O at 1.96 to 2.06 Å, where Sc had 6 O at 2.05 to 2.19 Å (of which 1 O is now 2.40 Å away), and lies 0.3 Å off the site.", "At a charge of +1, HSE06 leaves a force of 0.8 eV/Å, net of any in the perfect cell, on an atom, so that state might gain up to some tenths of an eV by relaxing. With self-interaction taken out, the study in r²SCAN traps a hole 0.63 eV from the valence-band top, at a charge of 0. Methods can differ by half an eV or more on such a carrier, even on one structure.", "HSE06 often makes so wide a gap too narrow, by a few tenths of an eV or, in the widest, by over 2 eV, so levels may lie further from one edge or both than is given, and one just inside the true gap may be missed."]}, "run_times": {"this_property": ["Our DFT code, r²SCAN single point (20 atoms, 48 k-points): 11 s on 4 vCPUs (Intel Xeon 6975P-C).", "Our DFT code, HSE06 single point (20 atoms, 30 k-points): 38 s on 16 vCPUs (Intel Xeon).", "Our DFT code, r²SCAN single point with band energies (20 atoms, 84 k-points, bands at 4 k-points): 5 s on 16 vCPUs (AMD EPYC).", "Our DFT code, r²SCAN DFPT Γ-point phonons, permittivity and Born charges with their ground state (20 atoms, 48 k-points, further k-points of its own for the field's response): 5 s on one H100 GPU.", "pydefect, finite-size charge corrections, 19 runs: 2 to 3 s each on 4 vCPUs, summing to 45 s.", "Its runs, timed or not, include those on the perfect crystal, and the semilocal search for the defect's structures."]}}